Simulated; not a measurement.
{"formula": "CsC3N3Se3", "space_group": "C2/c", "property": "phonon spectrum", "method": {"name": "harmonic phonons by finite displacements in r²SCAN+rVV10", "program": "The DFT code for the forces and phonopy 4.13 for the interpolation, with our own scripts for the force constants and sums", "known_error": "In our tests of r²SCAN on insulators without moments, the highest optical frequency at Γ, without any longitudinal shift, was typically 1.3% from the measured one (91 crystals) and the entropy at 298 K 1.2% (62), with nine in ten within about 6 and 4%, but one soft polar mode was 30% too low."}, "notes": ["The force constants are from frozen waves at 6 distinct wavevectors, on a superlattice that is at least 10 Å across. One further wave was calculated apart, and the interpolation doesn't use it.", "The LO–TO splitting is from Born charges and ε∞ found by perturbation theory with r²SCAN.", "The optical frequencies at Γ are without the shift of the longitudinal modes.", "The sums over the modes are given whether or not the crystal survives to each temperature, and leave out anharmonicity and thermal expansion.", "An instability between the calculated wavevectors could be missed, as could a weak one to a uniform strain.", "The Debye temperature is that of a Debye spectrum with the same mean frequency, and can lie far from the usual one, which rests on the sound waves.", "Wavevectors q are in the reciprocal axes of the conventional cell. After ≡ comes the shortest equivalent one.", "The remaining notes are on the crystal's structure and ground state.", "The gap in r²SCAN+rVV10 is typically 20 to 30% too narrow, by our tests."], "caution": "Some of these results are doubtful; see the notes after them.", "values": {"has_imaginary_modes": null, "highest_frequency_cm-1": 2194, "optical_frequencies_at_gamma_cm-1": [16, 28, 36, 40, 42, 43, 53, 55, 58, 60, 68, 70, 74, 77, 77, 81, 85, 93, 101, 102, 108, 121, 124, 129, 134, 136, 137, 150, 157, 157, 159, 162, 165, 368, 380, 387, 390, 391, 393, 398, 399, 400, 400, 403, 405, 547, 549, 560, 560, 563, 564, 2147, 2149, 2156, 2157, 2192, 2193], "highest_longitudinal_frequency_at_gamma_cm-1": 2194, "frequencies_at_zone_boundary_cm-1": {"q = (1, 0, 1/2) ≡ (0, 1, 1/2)": [13, 13, 32, 32, 38, 38, 47, 47, 54, 54, 56, 56, 66, 66, 70, 70, 78, 78, 83, 83, 89, 89, 104, 104, 128, 128, 134, 134, 135, 135, 149, 149, 163, 163, 174, 174, 375, 375, 390, 390, 393, 393, 396, 396, 399, 399, 404, 404, 547, 547, 562, 562, 563, 563, 2153, 2153, 2156, 2156, 2192, 2192], "q = (1, 0, 0) ≡ (0, 1, 0)": [16, 17, 22, 24, 29, 34, 38, 40, 43, 52, 53, 55, 56, 68, 70, 70, 74, 76, 87, 89, 96, 104, 105, 110, 121, 124, 130, 131, 136, 137, 153, 156, 158, 158, 162, 166, 368, 380, 387, 389, 391, 393, 397, 398, 400, 402, 403, 405, 547, 550, 560, 560, 563, 565, 2147, 2149, 2158, 2160, 2193, 2194], "q = (0, 0, 1/2)": [22, 22, 34, 34, 39, 39, 43, 43, 51, 51, 59, 59, 63, 63, 71, 71, 79, 79, 83, 83, 89, 89, 104, 104, 128, 128, 134, 134, 135, 135, 149, 149, 163, 163, 175, 175, 375, 375, 390, 390, 393, 393, 396, 396, 398, 398, 404, 404, 547, 547, 562, 562, 563, 563, 2153, 2153, 2156, 2156, 2192, 2192], "q = (1/2, 1/2, 0)": [23, 23, 25, 27, 38, 41, 41, 43, 45, 48, 52, 53, 59, 68, 72, 77, 78, 80, 84, 89, 90, 91, 100, 103, 124, 125, 132, 135, 146, 146, 154, 156, 162, 163, 166, 194, 369, 380, 391, 391, 391, 392, 393, 394, 402, 402, 404, 404, 547, 549, 560, 560, 563, 564, 2151, 2152, 2153, 2154, 2192, 2193], "q = (1/2, 1/2, 1/2)": [24, 26, 31, 33, 36, 39, 40, 43, 44, 48, 53, 58, 60, 67, 68, 73, 74, 74, 83, 84, 94, 98, 103, 105, 117, 124, 134, 135, 135, 137, 151, 151, 156, 156, 164, 176, 375, 376, 389, 389, 395, 396, 398, 398, 399, 399, 401, 403, 547, 547, 562, 562, 563, 563, 2151, 2151, 2155, 2155, 2192, 2192]}, "dispersion_cm-1": {"(ζ, 0, 0)": {"ζ = 0": [0, 0, 0, 16, 28, 38, 40, 42, 43, 53, 55, 59, 60, 68, 71, 74, 77, 79, 81, 85, 93, 101, 102, 108, 121, 124, 129, 136, 137, 146, 150, 157, 157, 159, 165, 194, 368, 380, 387, 390, 391, 393, 398, 399, 400, 400, 403, 405, 547, 549, 560, 560, 563, 564, 2148, 2149, 2156, 2157, 2192, 2193], "ζ = 1/2*": [22, 23, 27, 29, 35, 40, 41, 42, 47, 49, 52, 53, 59, 68, 74, 75, 78, 81, 84, 90, 90, 91, 100, 103, 124, 125, 132, 135, 145, 146, 155, 155, 162, 163, 166, 194, 369, 381, 391, 391, 391, 392, 393, 394, 402, 402, 404, 404, 547, 549, 560, 560, 563, 564, 2151, 2152, 2153, 2154, 2192, 2193], "ζ = 1": [16, 17, 22, 24, 29, 34, 38, 40, 43, 52, 53, 55, 56, 68, 70, 70, 74, 76, 87, 89, 96, 104, 105, 110, 121, 124, 130, 131, 136, 137, 153, 156, 158, 158, 162, 166, 368, 380, 387, 389, 391, 393, 397, 398, 400, 402, 403, 405, 547, 550, 560, 560, 563, 565, 2147, 2149, 2158, 2160, 2193, 2194]}, "(0, ζ, 0)": {"ζ = 0": [0, 0, 0, 16, 28, 35, 40, 42, 43, 53, 55, 58, 61, 68, 70, 74, 77, 77, 85, 85, 93, 101, 108, 111, 121, 124, 129, 135, 136, 137, 150, 157, 157, 159, 163, 165, 368, 380, 387, 390, 391, 393, 398, 399, 400, 400, 403, 405, 547, 550, 560, 560, 563, 565, 2147, 2149, 2157, 2160, 2193, 2194], "ζ = 1/2*": [9, 12, 18, 19, 26, 32, 40, 43, 43, 52, 54, 58, 58, 67, 71, 71, 75, 77, 86, 88, 94, 102, 107, 110, 121, 124, 129, 133, 136, 137, 152, 156, 157, 159, 162, 165, 368, 380, 387, 390, 391, 393, 398, 398, 400, 401, 403, 405, 547, 550, 560, 560, 563, 565, 2147, 2149, 2158, 2160, 2193, 2194], "ζ = 1": [16, 17, 22, 24, 29, 34, 38, 40, 43, 52, 53, 55, 56, 68, 70, 70, 74, 76, 87, 89, 96, 104, 105, 110, 121, 124, 130, 131, 136, 137, 153, 156, 158, 158, 162, 166, 368, 380, 387, 389, 391, 393, 397, 398, 400, 402, 403, 405, 547, 550, 560, 560, 563, 565, 2147, 2149, 2158, 2160, 2193, 2194]}, "(0, 0, ζ)": {"ζ = 0": [0, 0, 0, 16, 28, 36, 40, 42, 43, 53, 55, 58, 59, 68, 72, 74, 77, 77, 81, 85, 93, 101, 102, 108, 121, 124, 129, 136, 137, 150, 150, 157, 157, 159, 165, 178, 368, 380, 387, 390, 392, 393, 398, 399, 400, 400, 403, 405, 547, 549, 560, 560, 563, 564, 2149, 2152, 2156, 2157, 2192, 2193], "ζ = 1/4*": [19, 19, 22, 28, 34, 38, 39, 45, 45, 54, 56, 58, 59, 68, 68, 71, 75, 82, 82, 84, 93, 93, 102, 105, 125, 127, 131, 136, 139, 140, 151, 152, 154, 166, 173, 175, 371, 379, 388, 390, 393, 394, 395, 396, 399, 402, 402, 404, 547, 548, 560, 562, 563, 564, 2152, 2153, 2155, 2156, 2192, 2192], "ζ = 1/2": [22, 22, 34, 34, 39, 39, 43, 43, 51, 51, 59, 59, 63, 63, 71, 71, 79, 79, 83, 83, 89, 89, 104, 104, 128, 128, 134, 134, 135, 135, 149, 149, 163, 163, 175, 175, 375, 375, 390, 390, 393, 393, 396, 396, 398, 398, 404, 404, 547, 547, 562, 562, 563, 563, 2153, 2153, 2156, 2156, 2192, 2192]}}, "density_of_states": {"bin_width_cm-1": 200, "percent_of_modes": [60, 15, 15, 0, 0, 0, 0, 0, 0, 0, 10]}, "mean_frequency_cm-1": 404, "mean_frequency_by_element_cm-1": {"Cs": 54, "C": 700, "N": 506, "Se": 124}, "debye_temperature_of_the_mean_frequency_K": 776, "widest_gap_cm-1": 1582, "branch_groups": [{"branches": 36, "range_cm-1": [0, 198], "kinetic_energy_percent": {"Se": 45, "N": 29, "Cs": 17}}, {"branches": 2, "range_cm-1": [368, 381], "kinetic_energy_percent": {"C": 73, "N": 25}}, {"branches": 10, "range_cm-1": [387, 405], "kinetic_energy_percent": {"C": 78, "N": 19}}, {"branches": 2, "range_cm-1": [547, 550], "kinetic_energy_percent": {"N": 45, "C": 31, "Se": 24}}, {"branches": 4, "range_cm-1": [559, 565], "kinetic_energy_percent": {"N": 45, "C": 32, "Se": 23}}, {"branches": 4, "range_cm-1": [2147, 2160], "kinetic_energy_percent": {"C": 58, "N": 42}}, {"branches": 2, "range_cm-1": [2192, 2194], "kinetic_energy_percent": {"C": 58, "N": 42}}], "zero_point_energy_meV_per_atom": 75.2, "vibrational_free_energy_meV_per_atom": {"50 K": 74, "100 K": 68, "200 K": 46, "298 K": 15, "600 K": -115, "1000 K": -342}, "vibrational_entropy_J_per_K_mol_atoms": {"50 K": 7.5, "100 K": 15.3, "200 K": 26.1, "298 K": 33.6, "600 K": 48.3, "1000 K": 59.9}, "isochoric_heat_capacity_J_per_K_mol_atoms": {"50 K": 9.0, "100 K": 13.4, "200 K": 17.8, "298 K": 19.8, "600 K": 22.1, "1000 K": 23.3}, "isochoric_specific_heat_at_298_K_J_per_g_K": 0.443, "mean_on_site_force_constant_N_per_m": {"Cs": 30, "C": 724, "N": 604, "Se": 165}, "rms_displacement_along_one_axis_at_298_K_Å": null, "rms_displacement_along_one_axis_at_0_K_Å": null, "rms_displacement_by_axis_at_298_K_Å": null}, "structure": {"cell": {"a": 7.797, "b": 22.32, "c": 5.199, "beta": 93.12}, "sites": [["Cs", "4e", 0, 0.2219, 0.25], ["C", "4e", 0, 0.639, 0.25], ["C", "8f", 0.2156, 0.1235, 0.8192], ["N", "4e", 0, 0.6911, 0.25], ["N", "8f", 0.2314, 0.1684, 0.7084], ["Se", "4e", 0, 0.5574, 0.25], ["Se", "8f", 0.1846, 0.0574, 0.0126]], "relaxed_in": "r²SCAN+rVV10", "starting_structure": "a calculated one from the Materials Project"}, "ground_state": {"method": "r²SCAN+rVV10", "program": "dft", "energy_above_hull_meV_per_atom": 400, "magnetic_order": "none"}, "notes_on_the_results": {"notes": ["No mode is imaginary at the wavevectors that were calculated. Between them the interpolation dips to 8i cm⁻¹ in a few modes, which is probably its own error. Calculated directly at q = (1/2, 0, 1/4), where it gave 8i, the lowest mode is 17 cm⁻¹. At its other dips, calculated directly, the lowest mode is 12 cm⁻¹ at q = (1/4, 0, −1/8).", "The zone's boundary is listed only where a wave doubles the cell. The softest mode there has 41% of its kinetic energy on Cs, 39% on Se and 13% on N. N moves furthest.", "The displacements are unsettled and may be far off, and the sums at 50 to 200 K are less sure than the rest, since they rest on the longest waves, which the interpolation makes too soft.", "A mode at Γ or on the zone's boundary is too soft, beside the calculation's noise, to be sure of its frequency or that it's real.", "The dispersion's lines are in the reciprocal axes of the conventional cell, and run from Γ up to the wave that doubles the primitive cell. A point with * is interpolated, which is least sure for the lowest branches, and can make a real mode imaginary. At ζ = 0 the longitudinal modes have their shift for that direction. Here the interpolation may well make the lowest modes too soft."]}, "run_times": {"this_property": ["r²SCAN+rVV10 single point, 176 runs: from 9 s (20 atoms, 72 k-points) to 5.9 min (160 atoms, 9 k-points) on 16 vCPUs, summing to 2.8 h.", "r²SCAN DFPT permittivity and Born charges with their ground state (20 atoms, 36 k-points, further k-points of its own for the field's response): 53 s on 16 vCPUs (Intel Xeon).", "phonopy, phonon spectrum and thermal properties from given force constants (20 atoms): 8 s on 4 vCPUs (AMD EPYC).", "phonopy, phonon density of states from given force constants (20 atoms): 3 s on 4 vCPUs (AMD EPYC).", "phonopy, phonon dispersion from given force constants (20 atoms): 2 s on 4 vCPUs (AMD EPYC).", "Together these used 45 vCPU-hours."]}}